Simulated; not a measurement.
{"molecule": "HfClBr", "what": "How bromochlorohafnium ionises, takes up an electron and breaks into ions, in the gas", "formula": "BrClHf", "about": "Each species is calculated as one molecule in vacuum, in its lowest form found. Molecules are chosen to fill series, and some have never been made.", "series": ["The ions of MClBr, in the gas", "The ions of HfBrX, in the gas", "The ions of HfClX, in the gas", "The ions of HfClₙBr, in the gas", "The ions of HfCl₂₋ₙBrₙ, in the gas", "The ions of HfClBrₙ, in the gas", "Ions by the loss of Cl from MClBr, in the gas", "Ions by the loss of X from HfBrX, in the gas", "Ions by the loss of Cl from HfClX, in the gas", "Ions by the loss of Cl from HfClₙBr, in the gas", "Ions by the loss of Cl from HfClBrₙ, in the gas", "Ions by the loss of Br from MClBr, in the gas", "Ions by the loss of Br from HfBrX, in the gas", "Ions by the loss of X from HfClX, in the gas", "Ions by the loss of Br from HfClₙBr, in the gas", "Ions by the loss of Br from HfClBrₙ, in the gas"], "method": {"program": "PySCF 2.15.1, with density fitting. Our own code converges most of its orbitals, by direct minimisation, moves the atoms, and does some of its sums in a faster order.", "structures": "Relaxed in ωB97X-D3(BJ) and def2-TZVP (def2-SVP on C and H past 12 atoms), with core potentials beyond Kr, and with diffuse s and p functions for an anion. Differences of its forces gave the harmonic vibrations. Hirshfeld's charges and spins rest on spherical, spin-restricted Hartree–Fock atoms in their ground configurations, with fractional fillings.", "search": "A neutral's shapes, conformers and spins were searched with the learned potential OrbMol-v2, and then with DFT. Each ion was relaxed in its likely spins, first in def2-SVP, from the neutral's structure, from forms that the potential proposed and, with up to 8 atoms, from stretched and bent ones. It's the lowest form that any start reached, even if its bonds changed. Other isomers weren't searched for, and may lie lower.", "energies": "Differences of single points on those structures, with all electrons and scalar relativity (X2C), in x2c-TZVPPall with diffuse s, p and d functions (on H, x2c-TZVPall with a diffuse s). Each electronic state is the lowest found in ωB97X-D3(BJ), and the other methods start from it. Open shells are unrestricted, and so is a singlet where that was found to lower it. The main method is ωB97M-V, whose VV10 term is added after convergence, and B2GP-PLYP is a double hybrid. Each species has the spin that is lowest in ωB97M-V, unless all three other functionals put another lower. PBE0, and r²SCAN more so, tend to spread a hole or an extra electron too widely, which makes such ions too stable. An anion counts only if it holds its electron, in ωB97M-V and at its own structure, since the energy of one that doesn't depends on the basis.", "CCSD(T)": "On BHandHLYP's determinant of the same state, in x2c-QZVPPall with diffuse s to f functions (on H, x2c-TZVPPall with diffuse s and p). The empty orbitals are cut to the natural ones with fillings over about 10⁻⁴, and MP2 adds the rest. The valence is correlated, with the outer core of groups 1 to 12 and the filled d shell of groups 13 and 14. It isn't extrapolated to a complete basis.", "shared_terms": "Every method's value includes the same spin–orbit shift, from two-component X2C with Boettger's screening, in a split-valence basis, with 30% exact and 70% non-collinear Slater exchange, whose spin part is scaled where a transition metal's spin would otherwise change. In tests that scaling itself lowered a state by up to 0.14 eV (2% of an ionisation energy), and which states had it isn't recorded. The shift can also miss much of a degenerate level's lowering, which matters most in small radicals of heavy metals. Adiabatic values and thresholds are for 0 K, with the same unscaled zero-point energies. Vertical ones have none. An affinity is positive where the anion lies below the neutral.", "neutrals_whose_search_was_refined_in_PBE0-D3(BJ)_in_dft": ["HfBr", "HfCl"]}, "checks_against_measurements": ["On 24 measured vertical ionisation energies of transition metals' compounds (d⁰ and d¹⁰ halides and oxides, metallocenes and two carbonyls), ωB97M-V is off by a mean of 0.22 eV (2.3%), which passes the limit of 5% that was set beforehand, as do its trends. It had no case like this one, so this counts as unchecked.", "On 23 measured adiabatic ionisation energies of transition metals' compounds (small oxides, carbonyls, Cp compounds and three monofluorides), ωB97M-V is off by a mean of 0.22 eV (2.9%), which passes the limit of 5% that was set beforehand, as do its trends. It had no case like this one, so this counts as unchecked.", "On 36 measured adiabatic electron affinities of transition metals' compounds (mostly oxides and carbonyls, with only two halides), ωB97M-V is off by a mean of 0.20 eV (9.8%), which passes the limit of 12% that was set beforehand, as do its trends. It had no case like this one, so this counts as unchecked.", "On 14 measured vertical detachment energies (two thirds of them of metal halides' closed-shell anions), ωB97M-V is off by a mean of 0.13 eV (2.7%), but that is too few to judge. It gave no value for 1 more. Its mean signed error is -2.0%, and its largest is 0.22 eV. Its differences between related molecules are 17% off, and 5 of the 5 that are clearly not zero have the right sign. The other methods' mean errors are PBE0-D3(BJ) 11.1% on 14, r²SCAN-D4 15.0% on 14, B2GP-PLYP-D3(BJ) 5.4% on 14, CCSD(T) 1.2% on 14.", "On 16 measured thresholds of dissociative ionisation (of halomethanes, three hydrides and three carbonyls), ωB97M-V is off by a mean of 0.25 eV (2.1%), which passes the limit of 3% that was set beforehand, as do its trends. It had no case like this one, so this counts as unchecked.", "Vertical affinities and the other thresholds have no check of their own."], "check_of_the_search": "120 of these molecules, of up to 25 atoms, were drawn at random and calculated again from other starts, with twice the search. Of 63 main-group ones, 59 kept their ionisation energies and adiabatic affinity within 0.05 eV (about 0.5% of an ionisation energy), and in 1 a value changed by over 0.2 eV or only one search found the ion. Of 57 with a transition metal, 54 kept their ionisation energies and adiabatic affinity within 0.05 eV (about 0.5% of an ionisation energy), and in none a value changed by over 0.2 eV or only one search found the ion.", "check_in_a_second_code": "Psi4 1.11 repeated ωB97M-V's single points for 56 small molecules drawn at random, from its own first guess and with no search for the electronic state. Of 99 adiabatic ionisation energies and affinities, 88 agree within 0.02 eV (about 0.2% of an ionisation energy, or 1% of an affinity), and 9 differ by over 0.1 eV. In 8 of those Psi4's total energies are the higher, as they would be if it stopped in a higher state. The median difference is 0.3 meV. ", "doubts": ["Some of these results are doubtful; see the notes after them."], "ionisation": {"vertical_ionisation_energy": {"eV": {"ωB97M-V": 8.24, "PBE0-D3(BJ)": 8.04, "r²SCAN-D4": 8.12, "B2GP-PLYP-D3(BJ)": 7.97, "CCSD(T)": 8.08}, "agreement": "They agree on its sign, and span 0.27 eV (3% of ωB97M-V's).", "of_which_eV": {"spin–orbit": 0.08}}, "adiabatic_ionisation_energy": {"eV": {"ωB97M-V": 7.62, "PBE0-D3(BJ)": 7.34, "r²SCAN-D4": 7.29, "B2GP-PLYP-D3(BJ)": 7.39, "CCSD(T)": 7.56}, "agreement": "They agree on its sign, and span 0.33 eV (4% of ωB97M-V's).", "of_which_eV": {"zero-point": 0.01, "spin–orbit": 0.04}}, "the_ion's_relaxation_from_the_neutral's_structure_in_ωB97M-V_eV": -0.59, "the_orbital_that_is_emptied_in_ωB97M-V": {"percent_on": {"Hf 6s": 56, "Hf 5d": 40, "beyond the free atoms' filled and partly filled shells": 5}, "rms_radius_Å": 1.7, "note": "One of the two states is a broken-symmetry singlet, which can make this orbital too local.", "without_that_electron_it_is_a": "doublet"}}, "attachment": {"vertical_electron_affinity": {"eV": {"ωB97M-V": 1.22, "PBE0-D3(BJ)": 1.27, "r²SCAN-D4": 1.22, "B2GP-PLYP-D3(BJ)": 1.32, "CCSD(T)": 1.31}, "agreement": "They agree on its sign, and span 0.10 eV (8% of ωB97M-V's).", "of_which_eV": {"spin–orbit": 0.05}}, "adiabatic_electron_affinity": {"eV": {"ωB97M-V": 1.3, "PBE0-D3(BJ)": 1.32, "r²SCAN-D4": 1.27, "B2GP-PLYP-D3(BJ)": 1.39, "CCSD(T)": 1.4}, "agreement": "They agree on its sign, and span 0.13 eV (10% of ωB97M-V's).", "of_which_eV": {"zero-point": 0.0, "spin–orbit": 0.05}}, "anion's_vertical_detachment_energy": {"eV": {"ωB97M-V": 1.43, "PBE0-D3(BJ)": 1.44, "r²SCAN-D4": 1.37, "B2GP-PLYP-D3(BJ)": 1.5, "CCSD(T)": 1.51}, "agreement": "They agree on its sign, and span 0.14 eV (10% of ωB97M-V's).", "of_which_eV": {"spin–orbit": 0.05}}, "the_ion's_relaxation_from_the_neutral's_structure_in_ωB97M-V_eV": -0.08, "the_extra_electron's_orbital_in_the_relaxed_anion_in_ωB97M-V": {"percent_on": {"Hf 5d": 89, "Hf 6s": 4, "beyond the free atoms' filled and partly filled shells": 6}, "rms_radius_Å": 1.5, "note": "One of the two states is a broken-symmetry singlet, which can make this orbital too local.", "without_that_electron_it_is_a": "singlet"}}, "breaking": {"a_threshold_is": "The least energy that an electron has to bring, for two parts at rest in their lowest forms. An ion can appear later than that, since no barrier or rate of breaking is calculated, and attachment happens only at the molecule's resonances, which aren't calculated either. A negative threshold means that the step gives out energy. To break a bond into neutrals or an ion pair, an electron usually has to excite the molecule first, which can take several eV more than the energy given. Only the breaks that are listed were calculated, and another, such as one within a ligand or the loss of H2 or HX, may need less.", "breaks": [{"parts": [{"species": "HfBr", "name": "hafnium monobromide", "spins": {"HfBr": "doublet", "HfBr⁺": "singlet", "HfBr⁻": "triplet"}, "in_ωB97M-V_eV": {"adiabatic ionisation energy": 6.93, "adiabatic electron affinity": 0.55}}, {"species": "Cl", "name": "chlorine atom", "spins": {"Cl": "doublet", "Cl⁺": "triplet", "Cl⁻": "singlet"}, "in_ωB97M-V_eV": {"adiabatic ionisation energy": 12.99, "adiabatic electron affinity": 3.59}}], "thresholds": [{"bond dissociation energy at 0 K": "HfClBr → HfBr + Cl", "eV": {"ωB97M-V": 5.3, "PBE0-D3(BJ)": 5.29, "r²SCAN-D4": 5.44, "B2GP-PLYP-D3(BJ)": 5.28, "CCSD(T)": 5.19}, "agreement": "They agree on its sign, and span 0.25 eV (5% of ωB97M-V's).", "of_which_eV": {"zero-point": -0.02, "spin–orbit": -0.2}}, {"dissociative ionisation": "e⁻ + HfClBr → HfBr⁺ + Cl + 2 e⁻", "eV": {"ωB97M-V": 12.23, "PBE0-D3(BJ)": 12.13, "r²SCAN-D4": 12.19, "B2GP-PLYP-D3(BJ)": 12.17, "CCSD(T)": 12.2}, "agreement": "They agree on its sign, and span 0.10 eV (1% of ωB97M-V's).", "of_which_eV": {"zero-point": -0.02, "spin–orbit": -0.09}, "dissociation_energy_of_HfClBr⁺_into_these_in_ωB97M-V_eV": 4.61}, {"dissociative ionisation": "e⁻ + HfClBr → HfBr + Cl⁺ + 2 e⁻", "eV": {"ωB97M-V": 18.29, "PBE0-D3(BJ)": 18.26, "r²SCAN-D4": 18.46, "B2GP-PLYP-D3(BJ)": 18.17, "CCSD(T)": 18.1}, "agreement": "They agree on its sign, and span 0.36 eV (2% of ωB97M-V's).", "of_which_eV": {"zero-point": -0.02, "spin–orbit": -0.18}, "dissociation_energy_of_HfClBr⁺_into_these_in_ωB97M-V_eV": 10.67}, {"dissociative attachment": "e⁻ + HfClBr → HfBr⁻ + Cl", "eV": {"ωB97M-V": 4.75, "PBE0-D3(BJ)": 4.58, "r²SCAN-D4": 4.65, "B2GP-PLYP-D3(BJ)": 4.71, "CCSD(T)": 4.61}, "agreement": "They agree on its sign, and span 0.17 eV (4% of ωB97M-V's).", "of_which_eV": {"zero-point": -0.03, "spin–orbit": -0.14}, "dissociation_energy_of_HfClBr⁻_into_these_in_ωB97M-V_eV": 6.05}, {"dissociative attachment": "e⁻ + HfClBr → HfBr + Cl⁻", "eV": {"ωB97M-V": 1.71, "PBE0-D3(BJ)": 1.77, "r²SCAN-D4": 1.86, "B2GP-PLYP-D3(BJ)": 1.77, "CCSD(T)": 1.67}, "agreement": "They agree on its sign, and span 0.19 eV (11% of ωB97M-V's).", "of_which_eV": {"zero-point": -0.02, "spin–orbit": -0.16}, "dissociation_energy_of_HfClBr⁻_into_these_in_ωB97M-V_eV": 3.02}, {"ion pair": "e⁻ + HfClBr → HfBr⁺ + Cl⁻ + e⁻", "eV": {"ωB97M-V": 8.64, "PBE0-D3(BJ)": 8.61, "r²SCAN-D4": 8.62, "B2GP-PLYP-D3(BJ)": 8.66, "CCSD(T)": 8.68}, "agreement": "They agree on its sign, and span 0.07 eV (1% of ωB97M-V's).", "of_which_eV": {"zero-point": -0.02, "spin–orbit": -0.05}}]}, {"parts": [{"species": "HfCl", "name": "hafnium monochloride", "spins": {"HfCl": "doublet", "HfCl⁺": "singlet", "HfCl⁻": "triplet"}, "in_ωB97M-V_eV": {"adiabatic ionisation energy": 6.98, "adiabatic electron affinity": 0.33}}, {"species": "Br", "name": "bromine atom", "spins": {"Br": "doublet", "Br⁺": "triplet", "Br⁻": "singlet"}, "in_ωB97M-V_eV": {"adiabatic ionisation energy": 11.71, "adiabatic electron affinity": 3.23}}], "thresholds": [{"bond dissociation energy at 0 K": "HfClBr → HfCl + Br", "eV": {"ωB97M-V": 4.49, "PBE0-D3(BJ)": 4.59, "r²SCAN-D4": 4.74, "B2GP-PLYP-D3(BJ)": 4.6, "CCSD(T)": 4.46}, "agreement": "They agree on its sign, and span 0.28 eV (6% of ωB97M-V's).", "of_which_eV": {"zero-point": -0.02, "spin–orbit": -0.29}}, {"dissociative ionisation": "e⁻ + HfClBr → HfCl⁺ + Br + 2 e⁻", "eV": {"ωB97M-V": 11.47, "PBE0-D3(BJ)": 11.51, "r²SCAN-D4": 11.57, "B2GP-PLYP-D3(BJ)": 11.57, "CCSD(T)": 11.53}, "agreement": "They agree on its sign, and span 0.10 eV (1% of ωB97M-V's).", "of_which_eV": {"zero-point": -0.01, "spin–orbit": -0.18}, "dissociation_energy_of_HfClBr⁺_into_these_in_ωB97M-V_eV": 3.85}, {"dissociative ionisation": "e⁻ + HfClBr → HfCl + Br⁺ + 2 e⁻", "eV": {"ωB97M-V": 16.2, "PBE0-D3(BJ)": 16.34, "r²SCAN-D4": 16.55, "B2GP-PLYP-D3(BJ)": 16.27, "CCSD(T)": 16.14}, "agreement": "They agree on its sign, and span 0.41 eV (3% of ωB97M-V's).", "of_which_eV": {"zero-point": -0.02, "spin–orbit": -0.34}, "dissociation_energy_of_HfClBr⁺_into_these_in_ωB97M-V_eV": 8.58}, {"dissociative attachment": "e⁻ + HfClBr → HfCl⁻ + Br", "eV": {"ωB97M-V": 4.16, "PBE0-D3(BJ)": 4.08, "r²SCAN-D4": 4.14, "B2GP-PLYP-D3(BJ)": 4.24, "CCSD(T)": 4.08}, "agreement": "They agree on its sign, and span 0.16 eV (4% of ωB97M-V's).", "of_which_eV": {"zero-point": -0.02, "spin–orbit": -0.15}, "dissociation_energy_of_HfClBr⁻_into_these_in_ωB97M-V_eV": 5.46}, {"dissociative attachment": "e⁻ + HfClBr → HfCl + Br⁻", "eV": {"ωB97M-V": 1.26, "PBE0-D3(BJ)": 1.32, "r²SCAN-D4": 1.41, "B2GP-PLYP-D3(BJ)": 1.37, "CCSD(T)": 1.2}, "agreement": "They agree on its sign, and span 0.21 eV (17% of ωB97M-V's).", "of_which_eV": {"zero-point": -0.02, "spin–orbit": -0.14}, "dissociation_energy_of_HfClBr⁻_into_these_in_ωB97M-V_eV": 2.56}, {"ion pair": "e⁻ + HfClBr → HfCl⁺ + Br⁻ + e⁻", "eV": {"ωB97M-V": 8.24, "PBE0-D3(BJ)": 8.24, "r²SCAN-D4": 8.24, "B2GP-PLYP-D3(BJ)": 8.34, "CCSD(T)": 8.27}, "agreement": "They agree on its sign, and span 0.10 eV (1% of ωB97M-V's).", "of_which_eV": {"zero-point": -0.01, "spin–orbit": -0.03}}]}], "notes": ["In ωB97M-V the lowest dissociative ionisation here is e⁻ + HfClBr → HfCl⁺ + Br + 2 e⁻, at 11.47 eV. It's the lowest in the other methods too.", "In ωB97M-V the lowest dissociative attachment here is e⁻ + HfClBr → HfCl + Br⁻, at 1.26 eV. It's the lowest in the other methods too."]}, "structures": [{"species": "HfClBr", "spin": "singlet", "⟨S²⟩_in_ωB97M-V": 0.17, "spins_relaxed": ["singlet", "triplet"], "electronic_energies_of_other_low_spins_over_this_one_eV": {"triplet": {"ωB97M-V": 0.56, "PBE0-D3(BJ)": 0.27, "r²SCAN-D4": 0.18, "B2GP-PLYP-D3(BJ)": 0.36}}, "starts_relaxed": {"by the learned potential": 18, "by DFT": 10}, "in_ωB97X-D3(BJ)": {"parts": [{"part": "Hf", "count": 1, "Hirshfeld_charge_e": 0.42, "Hirshfeld_spin": 0.0}, {"part": "Cl", "count": 1, "distances_Å": {"Hf–Cl": 2.323}, "Hirshfeld_charge_e": -0.22, "Hirshfeld_spin": 0.0}, {"part": "Br", "count": 1, "distances_Å": {"Hf–Br": 2.468}, "Hirshfeld_charge_e": -0.2, "Hirshfeld_spin": 0.0}], "angles_degrees": {"Br–Hf–Cl": [177]}, "zero_point_energy_eV": 0.04, "harmonic_wavenumbers_cm⁻¹": "11 257 382", "atoms_Å": "Hf 0.000 0.000 0.000; Cl -1.297 -1.863 -0.494; Br 1.460 1.899 0.596"}}, {"species": "HfClBr⁺", "spin": "doublet", "⟨S²⟩_in_ωB97M-V": 0.75, "starts_relaxed": {"by the learned potential": 18, "by DFT": 7}, "in_ωB97X-D3(BJ)": {"parts": [{"part": "Hf", "count": 1, "Hirshfeld_charge_e": 0.99, "Hirshfeld_spin": 0.97}, {"part": "Cl", "count": 1, "distances_Å": {"Hf–Cl": 2.238}, "Hirshfeld_charge_e": -0.03, "Hirshfeld_spin": 0.01}, {"part": "Br", "count": 1, "distances_Å": {"Hf–Br": 2.377}, "Hirshfeld_charge_e": 0.03, "Hirshfeld_spin": 0.01}], "angles_degrees": {"Br–Hf–Cl": [111]}, "zero_point_energy_eV": 0.053, "harmonic_wavenumbers_cm⁻¹": "85 315 453", "atoms_Å": "Hf 0.000 0.000 0.000; Cl -0.657 -2.034 0.663; Br 1.553 0.949 1.528"}}, {"species": "HfClBr⁻", "spin": "doublet", "⟨S²⟩_in_ωB97M-V": 0.76, "spins_relaxed": ["doublet", "quartet"], "starts_relaxed": {"by the learned potential": 36, "by DFT": 9}, "in_ωB97X-D3(BJ)": {"parts": [{"part": "Hf", "count": 1, "Hirshfeld_charge_e": -0.25, "Hirshfeld_spin": 0.98}, {"part": "Cl", "count": 1, "distances_Å": {"Hf–Cl": 2.404}, "Hirshfeld_charge_e": -0.37, "Hirshfeld_spin": 0.01}, {"part": "Br", "count": 1, "distances_Å": {"Hf–Br": 2.56}, "Hirshfeld_charge_e": -0.38, "Hirshfeld_spin": 0.01}], "angles_degrees": {"Br–Hf–Cl": [180]}, "zero_point_energy_eV": 0.038, "harmonic_wavenumbers_cm⁻¹": "39 40 212 319", "atoms_Å": "Hf 0.000 0.000 0.000; Cl -0.774 2.274 -0.086; Br 0.824 -2.422 0.083"}}], "notes_on_the_results": {"doubts": ["The spin–orbit shift, which is only rough for a transition metal's ions, is 0.34 eV for e⁻ + HfClBr → HfCl + Br⁺ + 2 e⁻.", "In ωB97M-V, HfClBr is a mixture of spins (⟨S²⟩ is 0.17, against 0.00 for a pure singlet), and no energy is corrected for that.", "In the reference determinant of B2GP-PLYP-D3(BJ), HfBr is a mixture of spins (⟨S²⟩ is 0.94, against 0.75 for a pure doublet), which makes B2GP-PLYP-D3(BJ) less sure.", "In ωB97M-V, HfBr⁺ is a mixture of spins (⟨S²⟩ is 0.40, against 0.00 for a pure singlet), and no energy is corrected for that.", "In the reference determinant of B2GP-PLYP-D3(BJ), HfCl is a mixture of spins (⟨S²⟩ is 0.90, against 0.75 for a pure doublet), which makes B2GP-PLYP-D3(BJ) less sure.", "In ωB97M-V, HfCl⁺ is a mixture of spins (⟨S²⟩ is 0.39, against 0.00 for a pure singlet), and no energy is corrected for that.", "In ωB97M-V, HfClBr at the anion's structure is a mixture of spins (⟨S²⟩ is 0.27, against 0.00 for a pure singlet), and no energy is corrected for that."]}, "run_times": ["search over shapes, conformers and spins, with the learned potential OrbMol-v2 (3 atoms): 12 s on 4 vCPUs (AMD EPYC).", "ωB97X-D3(BJ) relaxations of a neutral species, with its vibrations, and its single points in four functionals and with spin–orbit coupling, and its ions at that structure, its Hartree–Fock orbitals and its dipole in small fields, in PySCF, 5 runs (1 to 3 atoms): 18 to 886 s each on 4 vCPUs (AMD EPYC).", "CCSD(T) in a quadruple-zeta basis, in PySCF, 3 runs (3 atoms): 160 to 500 s each on 8 vCPUs (AMD EPYC, Intel Xeon).", "search over the ions' shapes, conformers and spins, with the learned potential OrbMol-v2 (3 atoms): 20 s on 4 vCPUs (AMD EPYC).", "ωB97X-D3(BJ) relaxations of a cation, with its vibrations, and its single points in four functionals and with spin–orbit coupling, in PySCF, 5 runs (1 to 3 atoms): 14 to 413 s each on 4 vCPUs (AMD EPYC).", "ωB97X-D3(BJ) relaxations of an anion, with its vibrations, and its single points in four functionals and with spin–orbit coupling, in PySCF, 5 runs (1 to 3 atoms): 13 to 623 s each on 4 vCPUs (AMD EPYC).", "CCSD(T) in a quadruple-zeta basis, in PySCF, 12 runs (1 to 2 atoms): 6 to 245 s each on 4 vCPUs (AMD EPYC, Intel Xeon).", "a repeat of two charges' ωB97M-V single points, for the orbital between them, in PySCF, 3 runs (3 atoms): 46 to 74 s each on 4 vCPUs (AMD EPYC)."]}